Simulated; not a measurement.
{"formula": "PbBi2S4", "space_group": "Pnma", "property": "relaxed structure and ground state", "method": {"name": "rev-vdW-DF2", "program": "VASP 6.6.1", "in_general": "The crystal is relaxed with density functional theory in VASP, a plane-wave PAW code, using rev-vdW-DF2, a nonlocal van der Waals functional, with spin. DFT starts from a learned potential's guess (PET-MAD or PET-OMat) where that lies near the starting structure, and from the starting structure too where the guess goes far. A few collinear magnetic orders are tried wherever a moment survives, and the relaxation keeps the starting symmetry unless such an order lowers it. All this is at 0 K, for perfectly ordered crystals, without zero-point energy, spin–orbit coupling or a Hubbard U. VASP gives the energies, forces and stresses, and our own optimiser moves the atoms and the cell, with the stress corrected for the finite cutoff.", "caveats": ["Spin–orbit coupling, which is left out, may narrow or close this gap. In our tests on 266 insulators with bismuth, pooled over methods from PBE and r²SCAN to hybrids and G₀W₀, it took 0.45 eV off the gap in the median, and up to 1.7."]}, "structure": {"cell": {"a": 11.75, "b": 4.093, "c": 14.596}, "sites": [["Pb", "4c", 0.2496, 0.25, 0.1524], ["Bi", "4c", 0.0661, 0.25, 0.8911], ["Bi", "4c", 0.104, 0.25, 0.4033], ["S", "4c", 0.0171, 0.25, 0.214], ["S", "4c", 0.0544, 0.25, 0.5916], ["S", "4c", 0.2627, 0.25, 0.7999], ["S", "4c", 0.3349, 0.25, 0.5126]], "relaxed_in": "rev-vdW-DF2", "starting_structure": "a measured one from the Crystallography Open Database", "before_relaxation": {"space_group": "Pnma", "cell": {"a": 11.802, "b": 4.076, "c": 14.569}, "sites": [["Pb", "4c", 0.2467, 0.25, 0.1526], ["Bi", "4c", 0.0681, 0.25, 0.8906], ["Bi", "4c", 0.1019, 0.25, 0.4053], ["S", "4c", 0.0174, 0.25, 0.2117], ["S", "4c", 0.0532, 0.25, 0.5931], ["S", "4c", 0.2587, 0.25, 0.7972], ["S", "4c", 0.3356, 0.25, 0.5161]]}}, "values": {"volume_Å3_per_atom": 25.07, "density_g_per_cm3": 7.13, "formation_energy_eV_per_atom": -0.478, "band_gap_eV": 1.06, "least_direct_gap_eV": 1.11, "magnetic_order": "none"}, "measured": ["Measured at an unlisted temperature: a = 11.802 Å, b = 4.076 Å and c = 14.569 Å (Olsen et al., Physics and Chemistry of Minerals, 2007; COD 9010916). The relaxed volume is 0.2% larger. In the measured cell, the relaxed fractional coordinates put every atom within 0.07 Å of its measured place."], "notes_on_the_results": {"notes": ["Relaxed PbBi₂S₄: space group Pnma, 28 atoms in the primitive cell, 25.07 Å³ per atom, 7.13 g/cm³", "Neighbours: Pb has 7 S at 2.88 to 3.21 Å [1 more S at 3.70 Å]. Bi1 has 6 S at 2.67 to 3.06 Å [BiS₆ octahedron, uneven bonds, angles 87 to 97°]. Bi2 has 7 S at 2.77 to 3.15 Å. S1 has 3 Bi (2 at 2.74 and 1 at 2.95 Å) and 1 Pb at 2.88 Å. S2 has 3 Bi (2 at 2.77 and 1 at 2.81 Å) and 2 Pb at 3.21 Å. S3 has 3 Bi (1 at 2.67 and 2 at 2.99 Å) and 2 Pb at 2.97 Å. S4 has 4 Bi (2 at 2.95, 1 at 3.06 and 1 at 3.15 Å) and 2 Pb at 3.06 Å.", "DFT ends in this structure both from the starting structure and from a learned potential's guess.", "Formation energy: −0.478 eV per atom, from fcc Pb (space group Fm-3m), rhombohedral Bi (space group R-3m) and orthorhombic S₈ (space group Fddd).", "Magnetism: no moments survive from a start with parallel spins.", "Band gap (rev-vdW-DF2): 1.06 eV, indirect, from a point near k = (0, 0.1, 0) to a point near k = (0.42, 0, 0). At their nearest, the two edges' k-points lie 0.27 Å⁻¹ apart. The least direct gap is 1.11 eV, at a point near k = (0.36, 0, 0). Spin–orbit coupling, which is left out, may narrow or close this gap. In our tests on 266 insulators with bismuth, pooled over methods from PBE and r²SCAN to hybrids and G₀W₀, it took 0.45 eV off the gap in the median, and up to 1.7. Here k is in the reciprocal axes of the conventional cell."]}, "run_times": {"this_calculation": ["The learned potential PET-MAD, first guess at the structure, which DFT may not use (28 atoms): 10 s on 4 vCPUs (AMD EPYC).", "VASP, rev-vdW-DF2 single point, 2 runs (28 atoms, 8 k-points, spin-polarised, light settings): 2.1 to 3.5 min each on 32 vCPUs (AMD EPYC).", "The learned potential PET-OMat, finite-difference Hessian to precondition DFT's relaxation, 3 runs (28 atoms): 10 to 15 s each on 4 vCPUs, summing to 39 s.", "VASP, rev-vdW-DF2 relaxation, 3 runs (28 atoms): from 5.7 min (6 k-points, 3 steps) to 20 min (8 k-points, 10 steps) on 32 vCPUs (AMD EPYC), summing to 35 min.", "VASP, rev-vdW-DF2 single point with band energies (28 atoms, 12 k-points, bands at 98 k-points): 14 min on 32 vCPUs (AMD EPYC).", "Together these used 29 vCPU-hours."]}}